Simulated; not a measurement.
{"formula": "Sr2MnAlS5", "space_group": "P1", "property": "band gap and magnetic moments under pressure", "method": {"name": "r²SCAN, from cells of slightly less and more volume with the shape and atoms relaxed, at 0 K", "program": "dft", "known_error": "In our tests of r²SCAN on nine mostly stiff crystals without moments, the gap's dE/d ln V was on average 1.0 eV from the measured one and its dE/dP 7 meV per GPa, though a soft crystal's error per GPa can be many times that, and those tests say nothing of a magnet's slopes."}, "notes": ["The remaining notes are on the crystal's structure and ground state.", "r²SCAN can choose the wrong magnetic order, or give one to a crystal that really has none."], "caution": "Some of these results are doubtful; see the notes after them.", "values": {"gap_slope_with_pressure_meV_per_GPa": -32.4, "gap_slope_with_log_volume_eV": 1.56, "least_direct_gap_slope_with_log_volume_eV": 0.98, "log_moment_slope_with_log_volume": 0.2, "hydrostatic_bulk_modulus_GPa": 48.1}, "structure": {"cell": {"a": 7.757, "b": 8.669, "c": 12.789, "alpha": 86.47, "beta": 74.04, "gamma": 77.08}, "sites": [["Sr", "1a", 0, 0, 0], ["Sr", "1a", 0.0532, 0.4961, 0.135], ["Sr", "1a", 0.1859, 0.9649, 0.6352], ["Sr", "1a", 0.3848, 0.4614, 0.4999], ["Sr", "1a", 0.5001, 0.9999, 0.9999], ["Sr", "1a", 0.5531, 0.4966, 0.1352], ["Sr", "1a", 0.6862, 0.9648, 0.6351], ["Sr", "1a", 0.8846, 0.4612, 0.5001], ["Mn", "1a", 0.2762, 0.312, 0.7851], ["Mn", "1a", 0.3168, 0.1492, 0.2851], ["Mn", "1a", 0.7751, 0.312, 0.7868], ["Mn", "1a", 0.816, 0.1492, 0.2867], ["Al", "1a", 0.0778, 0.863, 0.3819], ["Al", "1a", 0.3937, 0.5981, 0.8819], ["Al", "1a", 0.5773, 0.8632, 0.3819], ["Al", "1a", 0.8941, 0.5981, 0.8819], ["S", "1a", 0.0488, 0.7276, 0.5341], ["S", "1a", 0.1019, 0.312, 0.6607], ["S", "1a", 0.1427, 0.1491, 0.1607], ["S", "1a", 0.1882, 0.6154, 0.7791], ["S", "1a", 0.2332, 0.423, 0.3115], ["S", "1a", 0.2973, 0.7334, 0.0341], ["S", "1a", 0.3295, 0.0382, 0.8115], ["S", "1a", 0.3806, 0.8456, 0.2791], ["S", "1a", 0.3962, 0.348, 0.937], ["S", "1a", 0.4546, 0.1133, 0.437], ["S", "1a", 0.5488, 0.7279, 0.5341], ["S", "1a", 0.6022, 0.3115, 0.6599], ["S", "1a", 0.6427, 0.1496, 0.1599], ["S", "1a", 0.6882, 0.6148, 0.7794], ["S", "1a", 0.7333, 0.423, 0.3117], ["S", "1a", 0.7975, 0.7335, 0.0341], ["S", "1a", 0.8294, 0.0381, 0.8117], ["S", "1a", 0.8801, 0.8466, 0.2794], ["S", "1a", 0.8966, 0.3483, 0.9376], ["S", "1a", 0.9556, 0.1129, 0.4375]], "relaxed_in": "r²SCAN", "starting_structure": "a calculated one from the Alexandria database"}, "ground_state": {"method": "r²SCAN", "program": "dft", "energy_above_hull_meV_per_atom": 52, "band_gap_eV": 0.66, "magnetic_order": "antiferromagnetic"}, "notes_on_the_results": {"notes": ["With 2% less and more volume (steps of 0.02 in ln V), and the shape and atoms relaxed, in the same magnetic order, the pressure changes by +1.01 and −0.91 GPa, which is a bulk modulus of 48.1 GPa. Each 1% of volume changes a by 0.27%, b by 0.31% and c by 0.39%, and the angles too.", "The r²SCAN gap changes by −31 meV when squeezed and by +31 meV when stretched, so dE/d ln V is 1.56 eV and dE/dP is −32.4 meV per GPa.", "The least direct gap changes by −19 meV when squeezed and by +20 meV when stretched, so its dE/d ln V is 0.98 eV and its dE/dP is −20.4 meV per GPa.", "The integral of the spin density's size, which is 0.50 μB per atom, changes by −0.41% when squeezed and by +0.39% when stretched, so d ln m/d ln V is 0.20.", "A slope of under 1 eV in the volume is within the method's error, so even its sign is unsure.", "The remaining notes are on the crystal's structure and ground state.", "The crystal's structure is within 0.1 Å of space group Cc.", "The crystal's relaxation began in space group Cmc2_1 with 18 atoms in the primitive cell, and didn't keep that symmetry.", "Against the structure on which the magnetic orders were first compared, the lowest one's relaxation strains the crystal by up to 1.9% and shifts atoms by up to 0.30 Å.", "Without a U, the gap in r²SCAN of a compound with moments on an open d shell can be several times too narrow."]}, "run_times": {"this_property": ["r²SCAN relaxation in a fixed cell, 11 runs (72 atoms, 36 k-points, spin-polarised): from 5.6 min (3 steps) to 14 min (7 steps) on 16 vCPUs (AMD EPYC), summing to 1.7 h.", "r²SCAN single point with band energies, 3 runs (72 atoms, 36 k-points, bands at 42 k-points, spin-polarised): 5.4 to 5.7 min each on 16 vCPUs (AMD EPYC), summing to 17 min.", "Together these used 32 vCPU-hours."]}}